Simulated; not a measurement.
{"formula": "HfMo2", "space_group": "I4/mmm", "property": "plasma frequency and Fermi velocity", "method": {"name": "r²SCAN", "program": "The DFT code and BoltzTraP2 26.3.1", "known_error": "In our tests on 28 metals, its plasma frequencies missed the measured ones by 13% in the median and were mostly too high, most of all in the magnets Fe and FeSn, at 1.7 and 2.6 times the measured."}, "notes": ["BoltzTraP2 interpolated the bands from 840 irreducible k-points. The sums over the Fermi surface are at 300 K, without spin–orbit coupling. The plasma frequency is Drude's, unscreened. All electrons are taken to have one mean free path λ, which isn't calculated. Correlations that make electrons heavier are left out."], "values": {"plasma_frequency_eV": 6.1, "rms_fermi_velocity_1e5_m_per_s": 6.37, "resistivity_times_mean_free_path_1e-16_ohm_m2": 8.7, "lowest_plasma_frequency_eV": 4.07, "highest_plasma_frequency_eV": 6.9, "resistivity_times_mean_free_path_along_best_axis_1e-16_ohm_m2": 6.84, "resistivity_times_mean_free_path_along_worst_axis_1e-16_ohm_m2": 19.1}, "structure": {"cell": {"a": 3.212, "c": 10.044}, "sites": [["Hf", "2a", 0, 0, 0], ["Mo", "4e", 0, 0, 0.3207]], "relaxed_in": "r²SCAN", "starting_structure": "a calculated one from the Alexandria database"}, "ground_state": {"method": "r²SCAN", "program": "dft", "energy_above_hull_meV_per_atom": 48, "magnetic_order": "none"}, "notes_on_the_results": {"notes": ["The plasma frequency is 6.90 eV in the ab plane and 4.07 along c, with a root mean square of 6.10. On their own k-mesh, these sums have 0.61 states per eV and atom at the Fermi level.", "The resistivity times λ is 6.84 × 10⁻¹⁶ Ω m² in the ab plane and 19.1 along c, with a harmonic mean of 8.70.", "The remaining notes are on the crystal's structure and ground state.", "The crystal lies 48 meV per atom above another structure of this formula, a measured one (COD 1522747) in space group Fd-3m."]}, "run_times": {"this_property": ["r²SCAN single point with band energies, 5 runs (3 atoms, 864 k-points): from 11 s (bands at 338 k-points) to 25 s (bands at 840 k-points) on 4 vCPUs (Intel Xeon), summing to 78 s.", "BoltzTraP2, band interpolation and Boltzmann transport, 3 runs (3 atoms, 6 bands): from 9 s (338 irreducible k-points) to 14 s (153 irreducible k-points) on 4 vCPUs (AMD EPYC), summing to 35 s.", "Together these used 7.5 vCPU-minutes."]}}